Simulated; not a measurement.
{"formula": "Na2AmCl6", "space_group": "P4_2/mnm", "property": "effective masses", "method": {"name": "r²SCAN+rVV10 without spin–orbit coupling or phonons, as the bare bands' conductivity masses, averaged over each edge's carriers at 300 K", "program": "The DFT code and BoltzTraP2 26.3.1"}, "notes": ["A carrier's mass is the harmonic mean over directions.", "The distance to the next band is the least at one k-point, among the states within 0.1 eV of the edge.", "The masses are averaged over magnetic domains.", "The moments are held in their order, which a real crystal may have lost at 300 K. Another order, even of nearly the same energy, can halve or double a heavy mass.", "In reality an actinide's 5f bands are much changed by spin–orbit coupling and by correlation, which are left out, so the figures for any edge that is made of them are only a rough guide.", "The remaining notes are on the crystal's structure and ground state.", "Nearly all the compounds of Am from which the hull is built are copies of like elements' compounds, so a missing competing phase is likelier than usual.", "A partly filled 5f shell has several states in r²SCAN, and a calculation can end in one that is up to 0.1 eV per atom above the lowest, with another gap and another ranking of the magnetic orders. In our tests against measurement, r²SCAN bound trivalent americium too weakly, by about 0.8 eV for each Am atom, and tetravalent by 0.4. So it can make americium divalent where it really isn't.", "r²SCAN puts the filled 5f levels of americium too high and the empty ones too low, so the real gap may be much wider than r²SCAN's, as it was by 1.5 to 2 eV in our tests of three dioxides.", "With spin–orbit coupling a gap in r²SCAN+rVV10 is usually too narrow, so it needn't be nearer the real one than the gap without.", "r²SCAN+rVV10 can choose the wrong magnetic order, or give one to a crystal that really has none."], "caution": "Some of these results are doubtful; see the notes after them.", "structure": {"cell": {"a": 6.281, "c": 12.454}, "sites": [["Na", "4e", 0, 0, 0.3332], ["Am", "2a", 0, 0, 0], ["Cl", "4f", 0.2912, 0.2912, 0], ["Cl", "8j", 0.3083, 0.3083, 0.3406]], "relaxed_in": "r²SCAN+rVV10", "starting_structure": "a guess, made by putting other elements into another crystal's structure, with its cell estimated from like compounds, by learned potentials and a fit to DFT's volumes"}, "values": {"electron_mass_mₑ": 41, "electron_masses_by_direction_mₑ": {"in the ab plane": 50, "along c": 30}, "electron_density_of_states_mass_mₑ": 16, "effective_density_of_conduction_states_at_300_K_per_cm3": 1.7e+21, "distance_to_the_next_conduction_band_of_its_spin_eV": 0.0, "hole_mass_mₑ": 5.6, "hole_masses_by_direction_mₑ": {"in the ab plane": 19, "along c": 2.3}, "hole_density_of_states_mass_mₑ": 5.0, "effective_density_of_valence_states_at_300_K_per_cm3": 2.8e+20, "distance_to_the_next_valence_band_of_its_spin_eV": 0.0}, "ground_state": {"method": "r²SCAN+rVV10", "program": "dft", "energy_above_hull_meV_per_atom": 37, "magnetic_order": "antiferromagnetic"}, "notes_on_the_results": {"notes": ["Two bands of one spin meet at the conduction bottom, to within 5 meV.", "The gap of these bands, 0.71 eV, is well under HSE06's, 1.89, so their edges may be other states than the real ones, or have other shapes.", "The magnetic cell is twice as large as the crystal's primitive cell. That folds the bands, so the next band can be the same one, brought from another wavevector.", "The remaining notes are on the crystal's structure and ground state.", "The ground state's moments on americium are the spins alone, without the orbital moments that spin–orbit coupling brings. The real moments on americium, and their order, may be quite different, or they may vanish.", "The ground state's band edges weren't searched for again with spin–orbit coupling, so its gap with that may be too wide."], "on_the_method": {"known_error": "We have no test on magnets or on bands as narrow as its electrons' and holes', whose masses depend strongly on the functional, and whose real carriers often hop as small polarons."}}, "run_times": {"this_property": ["r²SCAN+rVV10 single point with band energies, 7 runs (36 atoms, 54 k-points, spin-polarised): from 5.2 min (bands at 105 k-points) to 19 min (bands at 160 k-points) on 16 vCPUs, summing to 87 min.", "BoltzTraP2, band interpolation and Boltzmann transport (36 atoms, 22 bands, 167 irreducible k-points): 4 s on 4 vCPUs (Intel Xeon).", "Together these used 23 vCPU-hours."]}}